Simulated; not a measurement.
{"material": "amorphous Al₅₃Hf₃₆Si₁₁ oxide", "family": "amorphous high-κ oxides", "design": {"base": "Al", "second": "Hf", "second_percent": 36, "third": "Si", "third_percent": 11, "fourth": null, "fourth_percent": 0, "nitrogen": 0}, "nominal_atomic_percent": {"Al": 19.38, "Hf": 13.16, "O": 63.44, "Si": 4.02}, "method": "One cell of this glass, which learned potentials quenched from the melt and DFT then relaxed. One cell's values scatter about the glass's. Springs kept the hot anions from pairing. So fast a quench leaves more disorder than a real glass has, and the composition may really crystallise or unmix. VASP then calculated the cells in r²SCAN+rVV10 at one k-point, without spin. A cell counts as relaxed if no force is over 0.15 eV/Å. A learned potential proposes how the ions follow a strain or a field, and directions in which it slides are pinned. That can leave one cell's modulus a fifth too high. The moduli are Voigt's averages, an upper bound. Neighbours are counted within 1.32 times the cation's usual distance to its three nearest anions, and their means are over the cations. The mean bond length averages each kind of bond's median. The formation energy is from the elements' crystals and molecules, whose runs had their own cutoff and k-meshes, with no correction. The electrons' responses are plain r²SCAN's. The spectrum is of independent electrons on a finer mesh, with the empty bands raised by HSE06's shift. Tauc's line is fitted where α is 30,000 to 200,000 per cm, and no gap is given where it ends well below the cells' lowest transitions. The index is at 633 nm, from ε∞ in a finite field, with that spectrum's dispersion.", "check_against_measurements": {"summary": "Against measurements on dense films and bulk glasses of oxides and oxynitrides, this method's mean error, and its root-mean-square error in a change, were: density 1% low and 5% (45 cases); Young's modulus 18% low and 21% (29 cases); index 1% high and 3% (34 cases); dielectric constant κ 3% low and 37% (76 cases); Tauc gap 13% low and 23% (31 cases, and 1 with no value). Over amorphous materials of all sorts, they were 1% high and 2% for 50 bond lengths, and 1% high and 13% for 53 coordination numbers. No formation energy or thermal conductivity was compared.", "properties": {"density": {"bar": "met", "least_change_taken_as_resolved": "12%"}, "Young's modulus": {"bar": "missed, with an error in a change of 21% (23% among films), against a bar of 11% and 64% for predicting no change", "least_change_taken_as_resolved": "26%"}, "refractive index": {"bar": "missed, with an error in a change of 4.1% among films, against a bar of 3.5% and 19% for predicting no change", "least_change_taken_as_resolved": "7%"}, "dielectric constant κ": {"bar": "missed, with an error in a change of 37% (45% among films), against a bar of 15% and 90% for predicting no change", "least_change_taken_as_resolved": "57%"}, "Tauc gap": {"bar": "missed, with an error in a change of 23%, against a bar of 9% and 39% for predicting no change", "least_change_taken_as_resolved": "26%"}, "mean bond length": {"bar": "missed, with an error in a change of 2.7% among films, against a bar of 2% and 22% for predicting no change", "least_change_taken_as_resolved": "4%"}, "mean coordination number": {"bar": "missed, with an error in a change of 13% (15% among films), against a bar of 10% and 69% for predicting no change", "least_change_taken_as_resolved": "17%"}}}, "atoms_in_the_cell": {"Al": 18, "Hf": 13, "O": 61, "Si": 4}, "density_g_per_cm3": 5.686, "youngs_modulus_gpa": 135.679, "mean_coordination": 5.143, "mean_bond_length_angstrom": 1.924, "formation_energy_ev_per_atom": -3.359, "static_dielectric_constant": 11.418, "refractive_index": 1.821, "tauc_gap_ev": 5.924, "bulk_modulus_gpa": 120.709, "shear_modulus_gpa": 51.681, "electronic_dielectric_constant": 3.248, "hse06_gap_between_levels_at_gamma_ev": 5.488, "failures": [], "structure_from_the_learned_potential": {"cubic_cell_side_angstrom": 10.454, "positions_angstrom": {"Al": [[10.445, 0.791, 6.644], [3.843, 6.161, 6.136], [3.085, 5.729, 2.874], [4.923, 9.062, 7.022], [6.725, 2.842, 9.699], [7.199, 5.917, 10.28], [2.318, 9.819, 8.454], [0.428, 5.854, 1.015], [3.512, 0.156, 1.295], [4.292, 1.322, 5.088], [0.576, 2.671, 0.933], [10.19, 7.301, 3.038], [5.033, 0.597, 9.485], [4.676, 5.616, 0.002], [7.684, 7.07, 7.254], [8.823, 2.186, 4.156], [2.025, 1.9, 9.057], [8.554, 3.568, 1.098]], "Hf": [[4.997, 3.158, 2.223], [7.808, 9.381, 4.125], [1.001, 5.44, 5.677], [1.677, 4.833, 8.712], [7.994, 0.557, 1.107], [0.891, 10.438, 3.707], [3.954, 8.523, 4.249], [5.55, 8.474, 1.749], [7.531, 10.428, 7.706], [8.645, 3.637, 7.545], [9.852, 7.892, 9.513], [4.589, 3.648, 8.06], [6.209, 3.652, 5.5]], "O": [[5.48, 0.117, 7.896], [1.18, 9.116, 9.656], [8.379, 3.661, 9.646], [4.68, 2.497, 6.324], [9.366, 1.977, 1.127], [7.794, 5.356, 6.806], [4.652, 7.627, 5.92], [6.026, 4.68, 9.723], [1.43, 0.75, 7.702], [8.114, 3.033, 5.531], [2.084, 9.115, 4.288], [1.68, 3.381, 10.141], [1.008, 3.801, 4.643], [10.23, 4.277, 1.12], [0.142, 9.605, 6.001], [6.563, 8.408, 7.532], [6.406, 4.808, 3.752], [4.154, 4.93, 1.49], [4.25, 9.846, 2.703], [9.132, 1.549, 7.539], [3.189, 3.859, 3.327], [3.419, 8.736, 7.849], [8.478, 7.976, 5.807], [0.821, 1.228, 10.25], [3.84, 1.829, 1.559], [7.386, 9.24, 1.811], [2.38, 5.805, 7.041], [10.409, 7.3, 7.474], [1.334, 6.211, 2.478], [3.156, 0.555, 9.583], [8.614, 3.621, 3.048], [8.193, 6.738, 9.109], [0.844, 6.252, 9.819], [9.601, 9.805, 0.539], [9.837, 9.063, 3.39], [8.774, 6.309, 3.507], [6.669, 3.047, 7.757], [2.595, 1.51, 4.486], [7.099, 0.928, 9.713], [4.525, 10.109, 5.494], [9.836, 7.26, 1.173], [5.442, 2.305, 4.019], [2.672, 3.107, 7.914], [1.71, 10.106, 1.634], [4.97, 2.374, 9.58], [6.805, 2.681, 1.147], [4.037, 7.248, 2.592], [3.629, 5.274, 9.136], [8.102, 0.839, 3.216], [6.122, 8.413, 3.781], [8.96, 9.294, 8.444], [0.135, 4.418, 7.323], [2.878, 6.073, 4.655], [5.795, 6.971, 0.323], [10.266, 1.36, 4.892], [4.943, 9.888, 0.374], [7.551, 0.049, 5.718], [5.059, 5.001, 6.54], [1.133, 2.148, 2.567], [0.291, 7.145, 4.901], [7.685, 5.213, 1.392]], "Si": [[10.078, 8.092, 6.106], [1.99, 2.864, 3.763], [0.688, 10.188, 0.344], [7.86, 5.098, 3.063]]}}, "structure_relaxed_by_dft": {"cubic_cell_side_angstrom": 10.438, "positions_angstrom": {"Al": [[10.436, 0.803, 6.633], [3.839, 6.15, 6.137], [3.086, 5.714, 2.868], [4.922, 9.047, 7.009], [6.711, 2.84, 9.675], [7.188, 5.897, 10.257], [2.319, 9.793, 8.444], [0.432, 5.849, 1.014], [3.51, 0.147, 1.295], [4.285, 1.305, 5.082], [0.58, 2.672, 0.931], [10.161, 7.298, 3.034], [5.032, 0.595, 9.472], [4.663, 5.612, 10.437], [7.677, 7.073, 7.243], [8.808, 2.186, 4.156], [2.028, 1.894, 9.048], [8.544, 3.563, 1.094]], "Hf": [[4.996, 3.156, 2.228], [7.793, 9.375, 4.11], [0.997, 5.448, 5.664], [1.666, 4.829, 8.694], [7.976, 0.567, 1.107], [0.899, 10.418, 3.716], [3.95, 8.475, 4.247], [5.549, 8.456, 1.748], [7.518, 10.425, 7.692], [8.635, 3.644, 7.53], [9.835, 7.885, 9.511], [4.571, 3.643, 8.052], [6.188, 3.627, 5.503]], "O": [[5.465, 0.127, 7.873], [1.184, 9.097, 9.648], [8.361, 3.67, 9.633], [4.669, 2.471, 6.329], [9.358, 1.973, 1.117], [7.781, 5.359, 6.796], [4.675, 7.601, 5.922], [6.006, 4.665, 9.704], [1.431, 0.738, 7.695], [8.105, 3.041, 5.525], [2.081, 9.076, 4.274], [1.686, 3.379, 10.128], [1.01, 3.805, 4.636], [10.216, 4.273, 1.114], [0.147, 9.607, 5.969], [6.561, 8.412, 7.527], [6.373, 4.774, 3.734], [4.129, 4.909, 1.477], [4.239, 9.807, 2.696], [9.124, 1.56, 7.528], [3.212, 3.854, 3.356], [3.421, 8.705, 7.845], [8.462, 7.981, 5.794], [0.818, 1.228, 10.233], [3.848, 1.816, 1.572], [7.381, 9.236, 1.823], [2.378, 5.784, 7.027], [10.397, 7.296, 7.459], [1.338, 6.199, 2.476], [3.154, 0.544, 9.579], [8.598, 3.618, 3.043], [8.177, 6.736, 9.095], [0.834, 6.248, 9.802], [9.581, 9.788, 0.538], [9.821, 9.059, 3.381], [8.735, 6.314, 3.508], [6.658, 3.048, 7.741], [2.586, 1.496, 4.487], [7.089, 0.938, 9.684], [4.512, 10.074, 5.482], [9.818, 7.25, 1.179], [5.429, 2.275, 4.014], [2.655, 3.097, 7.898], [1.704, 10.094, 1.64], [4.957, 2.367, 9.569], [6.8, 2.669, 1.144], [4.048, 7.217, 2.575], [3.616, 5.275, 9.118], [8.094, 0.85, 3.208], [6.11, 8.391, 3.775], [8.954, 9.282, 8.418], [0.129, 4.422, 7.307], [2.879, 6.094, 4.647], [5.792, 6.952, 0.318], [10.254, 1.377, 4.886], [4.953, 9.874, 0.372], [7.533, 0.068, 5.7], [5.043, 4.979, 6.527], [1.147, 2.159, 2.557], [0.28, 7.143, 4.883], [7.668, 5.202, 1.388]], "Si": [[10.063, 8.094, 6.092], [1.996, 2.858, 3.767], [0.684, 10.172, 0.347], [7.831, 5.092, 3.06]]}}, "run_times": ["melt and quench on the learned potential PET-MAD-S 1.6 (with VASP's single points, to correct its pressure), 6 runs (96 to 104 atoms): 4,868 to 7,175 s each on 4 vCPUs (AMD EPYC, Intel Xeon).", "r²SCAN+rVV10 relaxation in VASP, 6 runs (96 to 104 atoms): 299 to 1,200 s each on 16 vCPUs (AMD EPYC).", "r²SCAN response to a field in VASP, 4 runs (96 to 104 atoms): 1,121 to 1,854 s each on 16 vCPUs (AMD EPYC).", "r²SCAN+rVV10 force constants in VASP, 4 runs (96 to 104 atoms): 415 to 844 s each on 16 vCPUs (AMD EPYC, Intel Xeon).", "r²SCAN+rVV10 elastic constants in VASP, 6 runs (96 to 104 atoms): 853 to 1,736 s each on 16 vCPUs (AMD EPYC, Intel Xeon).", "HSE06 levels in VASP, 4 runs (96 to 104 atoms): 128 to 243 s each on 16 vCPUs (AMD EPYC, Intel Xeon).", "r²SCAN optical spectrum in VASP, 4 runs (96 to 104 atoms): 355 to 767 s each on 16 vCPUs (AMD EPYC, Intel Xeon)."]}